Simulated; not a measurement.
{"formula": "CsLaO2", "space_group": "R-3m", "property": "relaxed structure and formation energy", "method": {"name": "r²SCAN", "program": "dft", "known_error": "On oxides and halides in our tests, it missed measured formation enthalpies by 0.07 eV per atom and volumes by 1% on average. Its competing phases and elements may have used any of our builds. Put on one zero, their energies agreed within 0.13 meV per atom in nine of ten, but about one magnetic run in fifty ended in another state."}, "notes": ["A learned potential took the relaxation's first steps, and DFT finished it. No distortion of lower symmetry was looked for, except any that an order of spins or orbitals brings, so the crystal may be unstable against one.", "The hull is built from a list of measured and predicted phases of these elements, in the same method. Most of those were relaxed by a learned potential and then loosely by DFT, which in a few left the potential's cell as it was.", "The formation energy is relative to bcc Cs, double hcp La and O₂ molecules.", "The gap in r²SCAN is typically 20 to 30% too narrow, by our tests."], "structure": {"cell": {"a": 3.77, "c": 20.691}, "sites": [["Cs", "3a", 0, 0, 0], ["La", "3b", 0, 0, 0.5], ["O", "6c", 0, 0, 0.2236]], "relaxed_in": "r²SCAN", "before_relaxation": {"source": "a calculated one from the Alexandria database", "space_group": "R-3m", "cell": {"a": 3.785, "c": 20.834}, "sites": [["Cs", "3a", 0, 0, 0], ["La", "3b", 0, 0, 0.5], ["O", "6c", 0, 0, 0.2232]]}}, "values": {"formation_energy_eV_per_atom": -2.797, "energy_above_hull_meV_per_atom": 0, "cohesive_energy_eV_per_atom": 5.37, "band_gap_eV": 3.04, "gap_is_direct": true, "least_direct_gap_eV": 3.04, "density_g_per_cm3": 5.94, "volume_Å3_per_atom": 21.22, "magnetic_order": "none", "dimensions_of_bonding": 3, "is_polar": false, "nearest_neighbours_Å": {"La–O": 2.47, "Cs–O": 3.15}, "neighbours": {"Cs": "6 O at 3.15 Å", "La": "6 O at 2.47 Å [LaO₆ octahedron, angles 81 to 99°]", "O": "3 La at 2.47 Å and 3 Cs at 3.15 Å"}, "shortest_distances_of_other_pairs_Å": {"Cs–Cs": 3.77, "La–La": 3.77}, "lowest_mixture_of_other_formulas": [{"formula": "La2O3", "space_group": "P-3m1", "share_of_atoms": 0.5, "formation_energy_eV_per_atom": -3.683, "structure_is_from": "the Materials Project"}, {"formula": "Cs5LaO4", "space_group": "P2_1/c", "share_of_atoms": 0.5, "formation_energy_eV_per_atom": -1.77, "structure_is_by_analogy": true}], "energy_above_that_mixture_meV_per_atom": -70}, "notes_on_the_results": {"notes": ["Through its 6 O, La shares edges with 6 La. That count leaves out Cs.", "Another structure of this formula, one from the Materials Project in space group P6_3/mmc, lies 4 meV per atom below the crystal, which counts as a tie, and has nearly the same volume.", "The relaxed crystal is itself among the listed phases, one built by analogy with a form of RbLaO₂.", "No moments survive from a start with parallel spins.", "The band gap is direct, at the zone-boundary point k = (0, 0.5, 1). Here k is in the reciprocal axes of the conventional cell."]}, "run_times": {"relaxation_and_ground_state": ["The learned potential PET-MAD, first guess at the structure, which DFT may not use (4 atoms): 15 s on 4 vCPUs (Intel Xeon).", "r²SCAN single point, 2 runs (4 atoms): 3 s (108 k-points, spin-polarised) and 4 s (500 k-points) on 4 vCPUs (AMD EPYC).", "r²SCAN relaxation (4 atoms, 108 k-points, 5 steps): 5 s on 4 vCPUs (AMD EPYC).", "r²SCAN single point with band energies, 3 runs (4 atoms, 108 k-points): from 4 s (bands at 30 k-points) to 5 s (bands at 94 k-points) on 4 vCPUs (AMD EPYC), summing to 13 s.", "Together these used 2.7 vCPU-minutes."]}}